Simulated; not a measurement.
{"film": "amorphous Ga–Zn oxide (Ga:Zn = 1:5)", "defect": "a doubly ionised oxygen vacancy", "series": "Oxygen vacancies in whole cells of amorphous In–Ga–Zn oxides, from film to film", "method": "Plane-wave PAW DFT in our DFT code, at the one k-point (¼, ¼, ¼) and at the film's own fixed lattice. r²SCAN found the structures, with the middle of a smooth cutoff at 330 eV in the searches and then at 540 eV. HSE06, DD-PBE0 and HISS are single points at those structures, at 510 eV. DD-PBE0 has 1/ε∞ = 0.288 of exact exchange, by the film's calculated ε∞, and HISS is a double range-separated hybrid. An even number of electrons was relaxed without spin, and then tested for a lower magnetic state in r²SCAN, but not in the hybrids. \"HSE06, relaxed\" has each structure converged again in HSE06. The search alone was at the k-point (½, ½, ½). A site is named by the metals about its O in the perfect film. A vacancy's site is the O's place that is left over when all O are matched to those by the least movement. The vacancy was relaxed at every O, and again with each near O halfway into it. Further starts came from a learned potential, which relaxed nine hard shakes at every O, and annealed the 16 lowest sites for 16 ps at up to 900 K. The neutral vacancy was relaxed at every O and about the lowest ionised forms, with metals drawn together, but had no anneal of its own, which may raise the level. A neutral form counts only if it keeps its electrons, though one that gives them to the conduction band may lie lower. A minimum or a hop wasn't kept if its atoms that move over 0.5 Å (16 or more, for a neutral form) form a chain across the cell, and so join their own images. A glass can relax for good when it's disturbed. So at low or limiting minima the defect was undone and the film relaxed, and any gain of over 0.05 eV was added back there, and at each minimum that is nearer to that film than to the first. That test can miss a gain, so a low site may still owe some of its depth to one. It can also find a gain that a form hadn't taken, which puts that form too high. A vacancy's O was put back in its own place and in other holes, 24 of them for the lowest sites. A minimum's chain across the cell was counted from the first film. But once the search had ended, up to two refused minima of charge +2 were tested further, if they lay over 0.05 eV under the lowest and had no chain as counted from a film that had relaxed for good. Each was kept if it stayed that low after more tests for a gain, and also after allowing for its change against plain vacancies in a cell four times as large. A gain that those tests found was also added back at any kept minimum that is nearer to its film than to every earlier one. The table's energies are r²SCAN single points at 540 eV on the search's structures. An O's lowest minimum may also be one that the search for hops came upon, and the low sites were searched hardest. The cell's lowest were relaxed again at 540 eV. A linear fit of ours, of the hybrids' energies to interatomic distances, then picked any further minima of charge +2 that a hybrid might put under the lowest, and up to three of those were converged too. One was passed over if it lay in another relaxed film, or if its own or a neighbour's undoing showed a gain in r²SCAN, or by that fit one of over half its depth in a hybrid. No value is the fit's. A formation energy has the Fermi level at the same method's conduction edge, with the atoms at rest, counts O from ½O₂ and H from ½H₂, and has Kumagai and Oba's correction for a charge's images, as the mean over the cell's converged structures at that charge. The level is the Fermi level at which the lowest forms that were found at the two charges tie, wherever they lie in the cell. It's counted from that edge, so one in the gap is negative. Lengths, charges and harmonic wavenumbers are r²SCAN's. In, Ga and Zn count as bonded to O within 2.65, 2.35 and 2.5 Å, and to H within 2.45, 2.2 and 2.25. A bond to O is broken or made if it passes that by 0.15 Å on both sides.", "film's_making": "The film is modelled by 7 cubic, periodic and stoichiometric cells of 150 atoms, with no surface and no hydrogen of their own. A learned potential cooled each from a melt, at 30 K/ps from 1,900 to 700 K, at no pressure. Most compositions were cooled more slowly, but those like this one then tend to crystallise. 1 more of this film's cells was dropped for beginning to crystallise. r²SCAN relaxed the cells to zero pressure, though a cube keeps a shear stress of about 1 GPa, and aged them: it put a vacancy (neutral, and +2) or a proton at each O, or a hydride beside each metal atom, relaxed, undid that and relaxed again, and kept any form that was over 0.04 eV lower with no O–O or metal–metal bond. A wider search can still find lower ones. A sputtered or ALD film isn't made so, and its structure may differ.", "known_errors": "In six cells of different compositions, r²SCAN's search for the ionised vacancy went on with more starts at every O, about 65% more hops and a longer anneal at 1,000 K, which lowered the lowest site in two, by 0.05 and 0.15 eV (2 and 10% of the long-range barrier). None of those cells was of lowered density. A minimum that is nearer to several relaxed films than to the first takes the greatest of their gains, which may be too much. At the search's own sites every method takes r²SCAN's gain, which the lowest has in about a third of the cells. Some of a site's depth in a hybrid may be a gain of the film's that r²SCAN lacks. The remaining tests were of defects at single sites in such films. Forms in five compositions were relaxed again in cells eight times as large, in r²SCAN at the lower cutoff and with no new search. Some bare vacancies then gave their electrons to the band, and fell by 0.4 to 1.5 eV (30% of r²SCAN's gap or more), so the small cell can hold forms that a film wouldn't. They were all three neutral ones whose filled level lay within 0.3 eV of the conduction edge, three of 13 from there to 0.7, and seven of nine at +1 within 0.6, but none of 13 deeper forms. With electrons kept at the defect, 39 levels moved by 0.05 eV (root mean square; 4% of that gap), and 81 formation energies by 0.06, but 20 others, in which more than five atoms move over 0.5 Å, by 0.18 (15%). At the same structures, 16 r²SCAN levels differed in VASP by 0.04 eV, and 40 formation energies by 0.07 (root mean squares; 3 and 5% of the gap). From each method's conduction edge, 29 levels lay on average 0.57 eV higher in r²SCAN than in the RPA with G₀W₀'s edge, and 0.40 higher in HSE06 (19 and 14% of G₀W₀'s gap). DD-PBE0's and HISS's differed from the RPA's by 2 and 5% of it (root mean squares), though their gaps are 17% wider.", "lab_check": "We found no measured thermodynamic level or formation energy of this defect in an amorphous film, so those and their trends with composition are unchecked. In crystalline ZnO, each method makes the vacancy deep, with no stable +1 charge, as is observed. Its filled level's depth there was 32% (1.0 eV) less than its absorption peak's energy in HSE06, which misses our bar of 0.8 eV, and 9 to 11% less in DD-PBE0 and HISS. With no bar set, 53 neutral vacancies' filled levels in amorphous InGaZnO₄ were compared with the mean optical depths of states in two sorts of transistor, which were put down to vacancies only by comparison with DFT. On average HSE06's were 17 and 31% too shallow, DD-PBE0's 36 and 13% too deep, and HISS's within 15%. HSE06's gap of amorphous InGaZnO₄ is 21% under measured ones, and DD-PBE0's and HISS's are 8 to 9% over.", "cell": {"name": "cell 5", "atoms": "Ga12 Zn60 O78", "side_Å": 12.34, "film's_density_g/cm³": 5.27, "defects_per_cm³": "5e+20"}, "table_in_r²SCAN": {"columns": "the O that was taken out and its metals; after a plain relaxation, the O whose place is vacant, the furthest move of an atom in Å and the energy; and the energy of the lowest minimum that was found with the first O's place vacant. Energies are in eV, over the table's lowest.", "rows": ["72 GaZn3 72 0.9 1.24 1.24", "73 Zn4 73 0.6 0.97 0.54", "74 Zn5 74 0.7 0.74 0.56", "75 GaZn3 75 1.0 1.09 0.90", "76 GaZn2 76 1.3 1.41 1.33", "77 GaZn3 77 1.3 0.94 0.94", "78 GaZn3 78 1.0 2.10 1.10", "79 GaZn2 79 1.2 1.24 0.62", "80 GaZn2 80 1.0 1.55 1.55", "81 GaZn2 81 1.0 1.79 1.67", "82 Zn4 82 0.8 1.27 1.28", "83 GaZn2 83 1.1 0.61 0.50", "84 GaZn2 84 1.6 1.20 1.20", "85 GaZn3 85 0.7 1.48 1.17", "86 Zn4 86 0.8 0.96 0.96", "87 Zn4 87 0.9 0.64 0.09", "88 Ga2Zn 88 1.0 2.36 2.36", "89 Zn4 89 0.8 0.78 0.41", "90 Zn4 94 1.7 0.81 1.59", "91 Zn3 91 1.3 0.54 0.39", "92 Zn4 92 0.9 0.58 0.58", "93 GaZn3 93 0.9 1.98 1.98", "94 Zn4 94 1.2 0.81 0.81", "95 Zn4 95 0.7 1.61 0.90", "96 GaZn3 96 0.7 1.84 1.84", "97 GaZn3 97 0.4 1.83 1.61", "98 Zn4 98 0.7 2.00 1.73", "99 Zn4 99 0.9 1.01 0.97", "100 Zn4 100 0.9 1.09 0.79", "101 GaZn3 101 0.7 1.98 1.96", "102 Zn4 102 1.1 1.65 1.50", "103 GaZn2 103 1.1 2.31 2.31", "104 Zn4 104 0.8 1.82 1.79", "105 GaZn3 105 0.6 2.01 2.01", "106 Ga2Zn 106 0.6 2.48 2.28", "107 Zn4 141 2.9 0.49 1.16", "108 Zn4 108 0.6 1.77 1.64", "109 GaZn3 111 2.6 1.22 2.97", "110 Zn4 110 0.8 0.93 0.93", "111 GaZn3 111 1.1 1.25 1.03", "112 Zn5 112 0.9 1.21 0.74", "113 GaZn2 113 0.6 1.37 1.37", "114 GaZn3 137 1.7 1.70 1.72", "115 GaZn3 115 1.0 2.46 2.20", "116 GaZn3 116 1.2 0.91 0.91", "117 Zn4 117 1.0 2.01 1.85", "118 Zn4 118 1.4 1.74 1.62", "119 GaZn2 119 1.1 2.21 1.92", "120 Ga2Zn 120 1.0 2.51 2.50", "121 Zn4 121 0.5 1.12 1.06", "122 Zn4 148 1.7 1.12 1.51", "123 GaZn3 123 1.7 2.10 2.10", "124 Zn3 124 1.1 0.44 0.11", "125 GaZn3 125 1.3 1.79 0.96", "126 GaZn2 126 1.3 0.91 0.71", "127 Zn4 127 0.9 0.53 0.05", "128 Zn4 128 0.7 1.00 0.49", "129 Zn4 129 0.8 1.87 1.85", "130 Zn4 130 0.6 0.89 0.80", "131 GaZn2 131 1.3 1.19 1.19", "132 Zn4 132 0.9 1.39 1.23", "133 Ga3 133 0.4 4.78 1.46", "134 GaZn2 134 1.0 1.92 1.89", "135 Zn4 135 1.9 0.43 0.00", "136 GaZn3 136 1.3 1.38 1.37", "137 GaZn2 137 0.9 1.54 0.62", "138 GaZn2 138 0.8 1.71 1.71", "139 Zn4 139 1.0 2.71 2.71", "140 GaZn3 140 1.0 1.28 1.23", "141 Zn4 141 1.2 0.49 0.46", "142 GaZn2 142 1.2 0.82 0.63", "143 Zn4 143 1.0 0.82 0.82", "144 GaZn3 144 1.0 1.76 1.26", "145 GaZn3 145 0.8 1.69 1.61", "146 GaZn3 146 1.0 1.80 0.82", "147 GaZn2 147 0.5 1.55 1.43", "148 Zn4 148 0.4 1.05 0.79", "149 GaZn3 149 1.8 1.98 1.98"], "after_a_plain_relaxation": {"mean_eV": 1.44, "standard_deviation_eV": 0.68, "mean_by_metals_eV": {"Zn4": "1.17 at 31 sites", "GaZn2": "1.46 at 16 sites", "GaZn3": "1.64 at 23 sites", "Ga2Zn": "2.45 at 3 sites"}}}, "cell's_gap_eV": {"r²SCAN": 1.3, "HSE06": 2.52, "DD-PBE0": 3.59, "HISS": 3.4, "HSE06, relaxed": 2.54}, "lowest_at_charge_+2": [{"site": "O 135 (Zn4)", "its_metals_in_the_perfect_film_(and_how_many_O_each_has)": "Zn at 1.93 Å (3 O), Zn at 1.96 Å (4 O), Zn at 1.97 Å (4 O), Zn at 2.02 Å (4 O)", "film's_change": {"furthest_move": "Zn by 1.91 Å", "move_over_0.5_Å": "8 Zn and 4 O", "bonds_broken": "8 Zn–O", "bonds_made": "9 Zn–O"}, "atoms_within_3.5_Å_xyz": "Zn 1.07 -1.44 -0.96; Zn -1.04 0.97 -1.46; O -2.27 0.55 0.11; O 0.09 -0.53 -2.28; Zn -2.35 -0.87 1.45; O 0.80 -2.98 0.07; O 2.90 -0.96 -0.99; O -0.80 2.88 -1.21; O 1.91 1.62 -2.22; O -0.67 2.48 2.15; O 2.11 0.65 2.53; Zn -0.14 3.37 0.59", "formation_energy_eV": {"r²SCAN": 2.74, "HSE06": 3.1, "DD-PBE0": 4.06, "HISS": 4.13, "HSE06, relaxed": 3.11}}, {"site": "O 127 (Zn4)", "its_metals_in_the_perfect_film_(and_how_many_O_each_has)": "Zn at 1.96 Å (4 O), Zn at 1.98 Å (4 O), Zn at 2.00 Å (5 O), Zn at 2.01 Å (4 O)", "film's_change": {"furthest_move": "Zn by 2.05 Å", "move_over_0.5_Å": "11 Zn and 7 O", "bonds_broken": "8 Zn–O", "bonds_made": "9 Zn–O"}, "atoms_within_3.5_Å_xyz": "Zn 2.27 0.33 -0.22; O 0.01 -2.40 -0.20; O 1.78 1.28 1.52; O 1.85 -0.86 -1.98; O -2.41 1.55 -0.26; Zn -1.88 -2.29 -0.44; Zn -0.77 2.66 -1.23; O 2.07 1.86 -1.39; Zn 1.92 -1.56 1.89; Zn -2.52 0.86 1.63; O 0.31 -1.13 2.90; Ga 0.98 -2.48 -1.71; Zn 0.32 2.75 1.56; O -2.96 -1.01 0.67; O -0.51 1.58 -2.81; Zn 0.74 0.74 3.13; Zn 1.37 0.87 -2.88; O -1.02 1.71 2.68; O -2.36 -1.35 -2.13; O 3.24 -1.13 0.59", "formation_energy_eV": {"r²SCAN": 2.79, "HSE06": 3.11, "DD-PBE0": 4.08, "HISS": 4.2, "HSE06, relaxed": 3.12}}, {"site": "O 124 (Zn3)", "its_metals_in_the_perfect_film_(and_how_many_O_each_has)": "Zn at 1.88 Å (4 O), Zn at 1.90 Å (4 O), Zn at 1.90 Å (4 O)", "film's_change": {"furthest_move": "O by 1.82 Å", "move_over_0.5_Å": "11 O and 9 Zn", "bonds_broken": "10 Zn–O", "bonds_made": "10 Zn–O"}, "atoms_within_3.5_Å_xyz": "O -1.27 0.57 -1.10; Zn 1.51 -0.81 0.69; Zn -0.65 -1.40 -1.10; Zn -0.90 1.63 0.46; O 1.92 0.23 -1.06; O 0.51 -2.40 0.06; O 1.51 0.78 1.77; Zn 2.07 1.93 0.23; O 0.43 2.97 0.32; O -2.41 -1.92 -0.33; O -1.19 -1.35 2.61; Zn -3.06 -0.12 -0.89; Zn -0.21 -2.78 1.87; O -0.16 -1.86 -2.94", "formation_energy_eV": {"r²SCAN": 2.85, "HSE06": 3.21, "DD-PBE0": 4.19, "HISS": 4.25, "HSE06, relaxed": 3.23}}], "lowest_at_charge_0,_from_198_starts": [{"site": "O 110 (Zn4)", "trapped_electrons": {"of_the_highest_filled_level": "Zn with 2 O has 16% (and gains 0.63 e), Zn with 3 O has 11% (and gains 0.33 e), Zn with 3 O has 11% (and gains 0.27 e)", "closest_of_those_metals": "Zn–Zn at 2.42 Å, against 2.65 in the perfect film"}, "film's_change": {"furthest_move": "O by 0.78 Å", "move_over_0.5_Å": "1 O and 2 Zn", "bonds_broken": "2 Zn–O", "bonds_made": "1 Zn–O"}, "atoms_within_3.5_Å_xyz": "Zn 0.58 1.23 -0.17; Zn 0.77 -0.70 1.30; Zn 0.27 -0.68 -1.63; O -1.27 2.06 -0.10; Zn -1.89 0.97 1.47; O -0.85 -0.60 2.50; O -0.57 0.79 -2.64; O 0.92 -2.59 0.89; O -2.10 -2.34 0.13; Ga -2.00 1.65 -1.80; Ga -0.49 -3.15 -0.13; O 1.91 2.56 -0.21; O -0.17 -2.59 -1.93; O 2.02 -1.08 -2.54; O 2.54 -0.26 2.31", "formation_energy_eV": {"r²SCAN": 3.03, "HSE06": 2.85, "DD-PBE0": 2.92, "HISS": 3.15, "HSE06, relaxed": 2.85}}, {"site": "O 110 (Zn4)", "trapped_electrons": {"of_the_highest_filled_level": "Zn with 2 O has 16% (and gains 0.58 e), Zn with 3 O has 13% (and gains 0.34 e), Zn with 3 O has 12% (and gains 0.28 e)", "closest_of_those_metals": "Zn–Zn at 2.40 Å, against 2.65 in the perfect film"}, "film's_change": {"furthest_move": "Zn by 0.59 Å", "move_over_0.5_Å": "1 Zn"}, "atoms_within_3.5_Å_xyz": "Zn 0.76 1.24 -0.40; Zn 0.80 -0.65 1.22; Zn 0.22 -0.69 -1.71; O -1.18 2.01 -0.21; Zn -1.83 0.99 1.38; O -0.81 -0.57 2.45; O 0.92 -2.57 0.89; O -0.83 0.58 -2.80; O -2.10 -2.33 0.11; Ga -0.48 -3.14 -0.14; Ga -2.05 1.62 -1.85; O -0.19 -2.63 -1.95; O 2.02 2.60 -0.09; O 2.56 -0.25 2.30; O 2.02 -1.18 -2.57", "formation_energy_eV": {"r²SCAN": 3.09, "HSE06": 2.92, "DD-PBE0": 3.0, "HISS": 3.29, "HSE06, relaxed": 2.91}}], "level_(+2/0)_from_the_conduction_edge_eV": {"r²SCAN": 0.15, "HSE06": -0.12, "DD-PBE0": -0.57, "HISS": -0.49, "HSE06, relaxed": -0.13}, "methods_agree_on_its_sign": false, "notes": ["The defect was undone at 63 minima of charge +2, and the film gained under 0.05 eV at each."], "run_times": ["rough r²SCAN relaxations of a search, in our DFT code, 104 runs (149 to 150 atoms): 62 to 1,339 s each on 4 vCPUs (AMD EPYC, Intel Xeon).", "relaxations with a learned potential, and not DFT, 2 runs (149 atoms): 56 to 60 s each on one shared H100.", "anneals by molecular dynamics, and relaxations with a learned potential, and not DFT, 2 runs (149 atoms): 364 to 374 s each on one shared H100.", "r²SCAN single points at the search's sites, with the search for lower states, in our DFT code, 6 runs (149 atoms): 80 to 115 s each on one H100.", "r²SCAN relaxation and single point, in our DFT code, 9 runs (149 to 150 atoms): 203 to 886 s each on 8 vCPUs (Intel Xeon).", "single points in HSE06, DD-PBE0, HISS, with the search for lower states, in our DFT code, 19 runs (149 atoms): 34 to 57 s each on one H100.", "HSE06 relaxation and single point, in our DFT code, 8 runs (149 atoms): 19 to 29 s each on one H100.", "single points in HSE06, DD-PBE0, HISS, with the search for lower states, in our DFT code (150 atoms): 496 s on 16 vCPUs (AMD EPYC).", "HSE06 relaxation and single point, in our DFT code (150 atoms): 290 s on 16 vCPUs (AMD EPYC).", "single points in r²SCAN, HSE06, DD-PBE0, HISS, with the search for lower states, in our DFT code (150 atoms): 4,962 s on 16 vCPUs (Intel Xeon).", "single points in HSE06, with the search for lower states, in our DFT code (150 atoms): 33 s on one H100.", "the whole cell's rough r²SCAN force constants, by finite differences, in our DFT code, 15 runs (149 atoms): 97 to 157 s each on one H100.", "r²SCAN saddle search and single point, in our DFT code, 11 runs (149 atoms): 149 to 672 s each on 8 vCPUs (AMD EPYC, Intel Xeon).", "HSE06 saddle search and single point, in our DFT code, 11 runs (149 atoms): 22 to 34 s each on one H100.", "the molecule O₂ in each method, in our DFT code (2 atoms): 270 s on 8 vCPUs (AMD EPYC)."]}